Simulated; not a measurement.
{"formula": "PdH", "space_group": "Fm-3m", "property": "the elastic constants, and the bulk, shear and Young's moduli, in a hybrid", "method": {"name": "small strains in a hybrid, starting from the crystal as relaxed in r²SCAN0", "program": "dft", "run_in": "r²SCAN0", "as_run": ["The DFT code strained the relaxed crystal in r²SCAN0. Its stresses are corrected for a coarse k-mesh by runs of r²SCAN. r²SCAN has next to no gap there, so that correction is rough. With unscreened exchange a metal's shear constants may be further off."], "in_general": "The crystal is strained slightly along each independent direction, in the hybrid that relaxed it and its own magnetic order. Each cell's atoms are relaxed on a coarse k-mesh, and r²SCAN's change of stress on a fine one corrects for that, except in a magnetic or correlated insulator, or where a strain nearly closes r²SCAN's gap. The moduli are Hill's means at 0 K. The DFT code relaxes the crystal and each strained cell's atoms, and gives the stresses. Our own scripts combine them and fit the constants.", "caveats": ["Those differ slightly, which adds to the error of any difference between the runs, and can by itself fail a check."]}, "caution": "Some of these results are doubtful; see the notes after them.", "structure": {"cell": {"a": 4.077}, "sites": [["Pd", "4a", 0, 0, 0], ["H", "4b", 0.5, 0.5, 0.5]], "relaxed_in": "r²SCAN0", "starting_structure": "a measured one from the Crystallography Open Database"}, "values": {"bulk_modulus_in_GPa": 195, "shear_modulus_in_GPa": 43, "Young's_modulus_in_GPa": 119}, "notes_on_the_results": {"notes": ["The DFT code strained the relaxed crystal in r²SCAN0. Its stresses are corrected for a coarse k-mesh by runs of r²SCAN. r²SCAN has next to no gap there, so that correction is rough. With unscreened exchange a metal's shear constants may be further off.", "Elastic constants in GPa (atoms relaxed under strains of about 2%): C₁₁ = 222, C₁₂ = 182, C₄₄ = 70.1.", "A polycrystal, by Hill's mean: bulk modulus 195 GPa, shear modulus 42.6 GPa, Young's modulus 119 GPa, Poisson's ratio 0.40. The crystal is so anisotropic that the mean is only a rough guide, since Reuss's and Voigt's bounds put the shear modulus between 35.1 and 50.1 GPa.", "With 4,096 k-points on the coarse mesh in place of 2,744, the bulk and shear moduli are 195 and 43.2 GPa, and single strains' stiffnesses move by up to 11%.", "Held at the hybrid's lattice and not its own, and with its atoms relaxed, r²SCAN gives a bulk modulus of 205 GPa and a shear modulus of 42.9 GPa."], "on_the_method": {"caveats": ["With 4,096 k-points on the coarse mesh in place of 2,744, the bulk and shear moduli are 195 and 43.2 GPa, and single strains' stiffnesses move by up to 11%."]}}, "run_times": {"this_calculation": ["r²SCAN relaxation in a fixed cell for the elastic constants (2 atoms, 28×28×28 k-mesh, 1 step): 14 s on 4 vCPUs (Intel Xeon).", "r²SCAN relaxation in a fixed cell for the elastic constants, 2 runs (2 atoms, 28×28×28 k-mesh, 1 step): 11 to 17 s each on 16 vCPUs.", "r²SCAN0 relaxation in a fixed cell for the elastic constants, 2 runs (2 atoms, 14×14×14 k-mesh, 1 step): 66 to 81 s each on 16 vCPUs (AMD EPYC).", "r²SCAN single point for the elastic constants, 4 runs (2 atoms): from 11 s (14×14×14 k-mesh) to 14 s (16×16×16 k-mesh) on 4 vCPUs (Intel Xeon), summing to 50 s.", "r²SCAN single point for the elastic constants, 2 runs (2 atoms, 28×28×28 k-mesh): 30 to 31 s each on 4 vCPUs (Intel Xeon).", "r²SCAN0 single point for the elastic constants, 2 runs (2 atoms, 16×16×16 k-mesh): 2.5 min each on 16 vCPUs (Intel Xeon).", "Together these used 2.2 vCPU-hours."]}}